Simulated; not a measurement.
{"title": "Dissociative adsorption, on bare Nb(110): WCl₅ dissociates at its bond to Cl", "sort": "dissociative adsorption", "process": "Steps of this sort occur in chemical vapour and atomic layer deposition. These molecules and this surface are one of many combinations that were calculated for comparison, and need not be a working process.", "equation": "WCl₅ → WCl₄* + Cl*", "notation": "A star marks what is bound to the surface.", "surface": "bare Nb(110)", "molecules": ["WCl₅, tungsten pentachloride"], "series": [{"series": "on several surfaces: WCl₅ dissociates at its bond to Cl", "what_changes": "the surface", "here": "bare Nb(110)"}, {"series": "on bare Nb(110): MCl₅ dissociates at its bond to Cl", "what_changes": "the central atom M", "here": "W"}], "method": {"slab": "The slab was cut from the bulk crystal, with 4 atomic layers. The lowest 2 are held at the bulk's places. The cell has r²SCAN+rVV10's own lattice constants. For this record DFT relaxed all but the 32 held atoms of the slab's 64 (Nb₆₄), in a periodic cell of 11.41 by 11.41 Å at 109° (1.23 nm²) that is 27.5 Å high.", "dft": "Plane-wave PAW DFT in our DFT code, with a cutoff of 510 eV (around which the plane waves fade out), a 3×3 mesh of k-points centred on Γ, Gaussian smearing of 0.2 eV and a dipole correction. Each gas is one molecule in a box, at the same cutoff. Structures were converged on r²SCAN+rVV10's own forces, to 0.03 eV/Å unless a doubt says otherwise, by our optimiser, in which a learned potential only chooses the next point. Each energy is then a single point with a search for lower electronic states, magnetic ones included. The values in rev-vdW-DF2 and RPBE are such single points on r²SCAN+rVV10's structures, and not those methods' own minima or saddles. RPBE has no dispersion term, so can put a state that dispersion binds, as it does a large adsorbed molecule, far too high.", "search": "Paths were searched with the potential PET-MAD (PET-MAD-S 1.6, learned from r²SCAN without spin), with D3(BJ) added. From 8 choices of reacting atoms it relaxed 198 poses with the bonds half made, tried to climb from 32 of them to saddles, and drove the bonds from 20 other starts, and found 20 paths, repeats included. The choices were of these sorts: over one Nb atom; with the molecule's W brought to a Nb atom bonded to ten Nb, and its Cl to a Nb atom bonded to ten Nb; with only the ligand brought to a Nb atom bonded to ten Nb. A second learned potential made 155 further searches for saddles and relaxed 200 poses of the adsorbed gas. The path that is given began as the second potential's proposal. 6 of the lowest paths were then tried in DFT. The record gives one that runs downhill from the gas if there is one, and otherwise the lowest, preferring those without side reactions. Each saddle has a negative curvature in DFT, and was followed down on both sides. A lower path, or another reaction altogether, may exist. Any barrier between the gas and the path's start wasn't searched for in DFT.", "zero_point_terms": "They are harmonic, from the vibrations of 7 atoms at and around the reacting bonds, with all the others held. Each is for r²SCAN+rVV10's own states, and needn't suit a method whose value is between others.", "warnings": "The optimiser's points go through the program's interface for dynamics, which can warn of a trajectory's energy whenever the search jumps to an unrelated structure. A real change of electronic state at a given structure shows against its single point, and is then listed as a doubt."}, "known_errors": ["This sort of step missed our check against measurements. Against 10 barriers from the gas to the dissociation of H₂, CH₄ and NH₃ on elemental metals, derived from experiments, r²SCAN+rVV10 was off by 0.34 eV on average (55% of their mean size), and too low in 9. Of 24 differences over 0.3 eV between those cases, r²SCAN+rVV10 had the right sign in 24, and was off by 0.26 eV (35%) on average. Most of the references are for a rigid face, where ours relaxes. That of H₂ on Ru is on the way in from the gas, where ours is a later saddle. No precursor was checked.", "In 97 random steps of this kind, searched with one potential, a second search with twice the tries found a path more than 0.1 eV lower, or one with no barrier, in 16, where barriers averaged 0.9 eV. Three slower ones hadn't ended, and neither search can find a mechanism that wasn't among its routes.", "On our structures, mostly of non-metals, VASP's single points repeated 133 of r²SCAN+rVV10's barriers to 0.008 eV on average (1% of their mean size), and 159 reaction energies to 0.012 eV (1%). A finer k-mesh moved such values by under 0.01 eV on average (under 1%), and by 0.17 eV at most.", "Energies are electronic ones, extrapolated to no smearing, with no zero-point, thermal or entropy terms and no spin–orbit coupling. They hold for this slab and coverage, and the slab's size wasn't varied for this case."], "doubts": ["Some of these results are doubtful; see the notes after them."], "reacting_bonds": {"site_and_mechanism": "with only the ligand brought to a Nb atom bonded to ten Nb", "bonds_to_break": ["W65–Cl67"], "pairs_that_the_search_drew_together": ["Cl67–Nb52"]}, "outcome": "One saddle was found on the path.", "values": [{"quantity": "barrier", "definition": "The energy of the saddle less that of the path's start.", "eV": {"r²SCAN+rVV10": 0.09, "rev-vdW-DF2": 0.09, "RPBE": 0.07}, "agreement": "The slab's 2 methods with dispersion span 0.00 eV.", "zero_point_term_to_add_eV": {"r²SCAN+rVV10": -0.01}}, {"quantity": "saddle's energy from the gas", "definition": "The energy of the saddle less that of the reactants apart. It's negative where the saddle lies below the gas's level.", "eV": {"r²SCAN+rVV10": -7.88, "rev-vdW-DF2": -7.05, "RPBE": -4.84}, "agreement": "The slab's 2 methods with dispersion agree on the sign, and span 0.83 eV, or 11% of r²SCAN+rVV10's value. RPBE, without dispersion, has the same sign as r²SCAN+rVV10.", "zero_point_term_to_add_eV": {"r²SCAN+rVV10": 0.01}}, {"quantity": "reverse barrier, with further reactions", "definition": "The energy of the saddle less that of the path's end. It isn't that of the equation as written, since other bonds have changed too (in the path's end, Nb51–W65, Nb52–W65, Nb55–W65, Nb55–Cl70, Nb56–W65, Nb59–Cl70 and Nb60–Cl70 formed, and W65–Cl70 parted).", "eV": {"r²SCAN+rVV10": 0.88, "rev-vdW-DF2": 0.89, "RPBE": 0.91}, "agreement": "The slab's 2 methods with dispersion span 0.01 eV, or 1% of r²SCAN+rVV10's value.", "zero_point_term_to_add_eV": {"r²SCAN+rVV10": -0.01}}, {"quantity": "adsorption energy", "definition": "The energy of the path's start less that of the reactants apart. It's negative where the gas binds, before it reacts. Only places near the reacting sites were searched.", "eV": {"r²SCAN+rVV10": -7.97, "rev-vdW-DF2": -7.14, "RPBE": -4.9}, "agreement": "The slab's 2 methods with dispersion agree on the sign, and span 0.83 eV, or 10% of r²SCAN+rVV10's value. RPBE, without dispersion, has the same sign as r²SCAN+rVV10.", "zero_point_term_to_add_eV": {"r²SCAN+rVV10": 0.02}}, {"quantity": "reaction energy, with further reactions", "definition": "The energy of the path's end less that of the reactants apart. It's negative where the step releases energy. The product is the minimum in which this path ends, and may not be the lowest. It isn't that of the equation as written, since other bonds have changed too (in the path's end, Nb51–W65, Nb52–W65, Nb55–W65, Nb55–Cl70, Nb56–W65, Nb59–Cl70 and Nb60–Cl70 formed, and W65–Cl70 parted).", "eV": {"r²SCAN+rVV10": -8.76, "rev-vdW-DF2": -7.94, "RPBE": -5.75}, "agreement": "The slab's 2 methods with dispersion agree on the sign, and span 0.82 eV, or 9% of r²SCAN+rVV10's value. RPBE, without dispersion, has the same sign as r²SCAN+rVV10.", "zero_point_term_to_add_eV": {"r²SCAN+rVV10": 0.02}}], "rate_constants": {"about": "log₁₀ of rates in s⁻¹ over one saddle at one site, by harmonic transition-state theory. Each takes its method's energies, and r²SCAN+rVV10's quantum vibrations of the atoms that the zero-point terms cover, with those under 50 cm⁻¹ raised to that. The spread is that of the methods with dispersion. It isn't the whole error, since tunnelling, other paths, anharmonic motion and the other atoms' entropy are left out. None is given where a barrier is too low for the theory, or from a molecule that the method binds by under 3kT. They haven't been checked against measurements, and aren't rates of growth or etching.", "tables": [{"of": "From the path's start over the saddle. The molecule can desorb instead, so this doesn't rank gases by how readily they react.", "rates": [{"celsius": 100, "log10_per_second": {"r²SCAN+rVV10": 11.5, "rev-vdW-DF2": 11.5, "RPBE": 11.8}, "spread_in_decades": 0.0}, {"celsius": 200, "log10_per_second": {"r²SCAN+rVV10": 11.7, "rev-vdW-DF2": 11.8, "RPBE": 12.0}, "spread_in_decades": 0.1}, {"celsius": 300, "log10_per_second": {"r²SCAN+rVV10": 11.9, "rev-vdW-DF2": 11.9, "RPBE": 12.1}, "spread_in_decades": 0.0}, {"celsius": 400, "log10_per_second": {"r²SCAN+rVV10": 12.0, "rev-vdW-DF2": 12.1, "RPBE": 12.2}, "spread_in_decades": 0.1}]}]}, "notes": ["In the potential, 16 of the 20 paths that were found reached the product with no saddle."], "states": {"about": "All of these are r²SCAN+rVV10's, unless a key names another method. An atom's number is its place in the cell, and a bonded neighbour is any atom within about 1.3 times the sum of the covalent radii, which at a saddle can be a mere contact. Energies count from the surface before the step, with any arriving gas far away. An imaginary wavenumber is from DFT's curvature along a direction that the optimiser's model gave, so its size is a lower limit. Atoms' moments are Hirshfeld's. Where a molecule has no bound empty level, its LUMO is a state of its box. A d band's centre is taken from 10 eV below the Fermi level to 5 eV above. The dipole is the whole cell's, and is positive where its positive end is on top.", "in_order": [{"state": "the surface before the step", "is": "a minimum", "bonded_neighbours_Å": {"Nb52": "10 Nb at 2.78 to 3.29"}, "bader_charges_e": {"Nb52": -0.11}, "work_function_eV": 4.67, "d_band_centres_from_the_fermi_level_eV": {"Nb52": 0.74}, "dipole_e_Å": 0.04}, {"state": "the arriving gas", "is": "a molecule of WCl₅", "lengths_Å": {"W65–Cl67": 2.24}, "bonded_neighbours_Å": {"W65": "Cl70 2.23, Cl69 2.23, Cl67 2.24, Cl68 2.31, Cl66 2.31", "Cl67": "W65 2.24"}, "bader_charges_e": {"W65": 2.25, "Cl67": -0.43}, "moments_muB": {"molecule": 1.0, "W65": 0.74}, "homo_lumo_gap_eV": {"r²SCAN+rVV10": 0.53}}, {"state": "the path's start", "is": "a minimum", "energy_eV": -7.97, "lengths_Å": {"W65–Cl67": 2.54, "Cl67–Nb52": 2.62}, "bonded_neighbours_Å": {"Nb52": "Cl67 2.62, Cl68 2.62, 10 Nb at 2.88 to 3.36, W65 2.97", "W65": "Cl69 2.37, Cl70 2.54, Cl67 2.54, Cl66 2.54, Cl68 2.54, Nb56 2.61, Nb51 2.61, Nb52 2.97, Nb55 2.97", "Cl67": "W65 2.54, Nb52 2.62, Nb63 2.62, Nb51 2.73"}, "bader_charges_e": {"Nb52": 0.38, "W65": 0.8, "Cl67": -0.69, "sum over the atoms from the gas": -2.56}, "work_function_eV": 5.02, "dipole_e_Å": -0.21, "other_bonds_since_the_reactants": "Nb50–Cl66, Nb51–W65, Nb51–Cl66, Nb51–Cl67, Nb52–W65, Nb52–Cl68, Nb53–Cl68, Nb55–W65 and 7 more formed"}, {"state": "the saddle", "is": "a saddle", "energy_eV": -7.88, "lengths_Å": {"W65–Cl67": 2.9, "Cl67–Nb52": 2.6}, "imaginary_wavenumber_per_cm": 111, "bonded_neighbours_Å": {"Nb52": "Cl67 2.60, Cl68 2.61, 10 Nb at 2.87 to 3.43, W65 2.87", "W65": "Cl69 2.36, Cl68 2.53, Cl66 2.54, Cl70 2.54, Cl67 2.90, Nb56 2.61, Nb51 2.62, Nb52 2.87, Nb55 3.04", "Cl67": "Nb63 2.53, Nb52 2.60, Nb64 3.02, Nb51 3.06, W65 2.90"}, "bader_charges_e": {"Nb52": 0.42, "W65": 0.73, "Cl67": -0.69, "sum over the atoms from the gas": -2.64}, "work_function_eV": 4.97, "dipole_e_Å": -0.18, "other_bonds_since_the_reactants": "Nb50–Cl66, Nb51–W65, Nb51–Cl66, Nb51–Cl67, Nb52–Cl68, Nb53–Cl68, Nb55–W65, Nb55–Cl66 and 7 more formed"}, {"state": "the path's end", "is": "a minimum", "energy_eV": -8.76, "lengths_Å": {"W65–Cl67": 3.71, "Cl67–Nb52": 2.67}, "bonded_neighbours_Å": {"Nb52": "Cl68 2.60, Cl67 2.67, W65 2.85, 10 Nb at 2.88 to 3.41", "W65": "Cl69 2.33, Cl66 2.52, Cl68 2.52, Nb51 2.57, Nb56 2.57, Nb52 2.85, Nb55 2.85", "Cl67": "Nb64 2.54, Nb63 2.55, Nb52 2.67"}, "bader_charges_e": {"Nb52": 0.49, "W65": 0.39, "Cl67": -0.71, "sum over the atoms from the gas": -3.02}, "work_function_eV": 4.98, "dipole_e_Å": -0.18, "other_bonds_since_the_reactants": "Nb50–Cl66, Nb51–W65, Nb51–Cl66, Nb52–W65, Nb52–Cl68, Nb53–Cl68, Nb55–W65, Nb55–Cl66 and 7 more formed, and W65–Cl70 parted"}]}, "structures": {"about": "Positions in Å of the reacting groups and the atoms that hold them, with the vacuum along +z. The slab is periodic in its plane, so two bonded atoms may be printed a cell apart. The minima and saddles are r²SCAN+rVV10's.", "the path's start": "Nb50 6.66 -2.76 12.93; Nb51 5.65 -0.08 12.92; Nb52 4.75 2.69 13.03; Nb53 6.65 5.46 12.93; Nb55 8.57 0.00 13.03; Nb56 7.67 2.77 12.92; Nb59 11.51 -0.06 12.92; Nb60 10.53 2.71 12.93; Nb63 2.78 -0.02 12.93; Nb64 1.80 2.75 12.92; W65 6.66 1.35 14.86; Cl66 7.16 -1.14 14.93; Cl67 4.14 1.00 14.93; Cl68 6.15 3.83 14.93; Cl69 6.65 1.34 17.23; Cl70 9.17 1.70 14.93", "the saddle": "Nb50 6.66 -2.75 12.92; Nb51 5.61 -0.06 12.90; Nb52 4.79 2.72 13.01; Nb53 6.66 5.48 12.93; Nb55 8.56 -0.02 13.03; Nb56 7.66 2.78 12.91; Nb59 11.51 -0.06 12.91; Nb60 10.53 2.70 12.95; Nb63 2.77 -0.05 12.94; Nb64 1.84 2.73 12.97; W65 6.58 1.41 14.84; Cl66 7.10 -1.08 14.92; Cl67 3.69 1.28 14.88; Cl68 6.14 3.90 14.92; Cl69 6.34 1.40 17.19; Cl70 9.11 1.68 14.93", "the path's end": "Nb50 6.67 -2.77 12.92; Nb51 5.61 -0.09 12.86; Nb52 4.72 2.65 13.07; Nb53 6.64 5.46 12.92; Nb55 8.59 0.04 13.07; Nb56 7.70 2.78 12.86; Nb59 11.55 -0.14 12.92; Nb60 10.51 2.73 12.99; Nb63 2.80 -0.04 12.99; Nb64 1.76 2.83 12.91; W65 6.65 1.34 14.71; Cl66 7.12 -1.13 14.87; Cl67 2.96 1.70 14.85; Cl68 6.19 3.82 14.87; Cl69 6.63 1.34 17.04; Cl70 10.35 0.99 14.85"}, "notes_on_the_results": {"doubts": ["By the path's end, Nb51–W65, Nb52–W65, Nb55–W65, Nb55–Cl70, Nb56–W65, Nb59–Cl70 and Nb60–Cl70 formed, and W65–Cl70 parted too. The equation doesn't show that, and the energies include it."]}, "run_times": ["search for the step's paths with the learned potential PET-MAD and D3(BJ) (70 atoms): 1,810 s on 16 vCPUs (AMD EPYC).", "first guesses at the step's saddles with the learned potential PET-MAD and D3(BJ) (70 atoms): 325 s on 16 vCPUs (AMD EPYC).", "searches for saddles and their ends with a learned potential, and not DFT, 3 runs (70 atoms): 25 to 114 s each on one shared H100.", "turning groups about their bonds, with no energies: 2 s on 4 vCPUs (Intel Xeon).", "relaxations with a learned potential, and not DFT, 2 runs (70 atoms): 24 to 36 s each on one shared H100.", "checks of the proposed structures with the learned potential PET-MAD and D3(BJ), 2 runs (70 atoms): 16 to 70 s each on 8 vCPUs (AMD EPYC).", "r²SCAN+rVV10 relaxation in our DFT code, with the learned potential PET-MAD choosing the steps (64 atoms): 288 s on 16 vCPUs (Intel Xeon).", "r²SCAN+rVV10 single point in our DFT code, with a search for lower electronic states (64 atoms): 1,376 s on 16 vCPUs (AMD EPYC 9755).", "r²SCAN+rVV10 relaxation of a molecule in our DFT code, with the learned potential PET-MAD choosing the steps (6 atoms): 114 s on 8 vCPUs (AMD EPYC).", "r²SCAN+rVV10 single point of a molecule in our DFT code, with a search for lower electronic states (6 atoms): 55 s on 8 vCPUs (AMD EPYC).", "r²SCAN+rVV10 search for saddles and their ends in our DFT code, with the learned potential PET-MAD choosing the steps (70 atoms): 7,287 s on 32 vCPUs (AMD EPYC).", "r²SCAN+rVV10 single point in our DFT code, with a search for lower electronic states, 9 runs (70 atoms): 288 to 546 s each on 32 vCPUs (AMD EPYC, Intel Xeon).", "r²SCAN+rVV10 relaxation in our DFT code, with the learned potential PET-MAD choosing the steps, 6 runs (70 atoms): 308 to 1,618 s each on 32 vCPUs (AMD EPYC, Intel Xeon).", "search for the lowest product with the learned potential PET-MAD and D3(BJ) (70 atoms): 270 s on 16 vCPUs (AMD EPYC).", "rev-vdW-DF2 single point of a molecule in our DFT code, with a search for lower electronic states (6 atoms): 60 s on 8 vCPUs (AMD EPYC).", "RPBE single point of a molecule in our DFT code, with a search for lower electronic states (6 atoms): 35 s on 8 vCPUs (AMD EPYC).", "rev-vdW-DF2 single point in our DFT code, with a search for lower electronic states (64 atoms): 366 s on 16 vCPUs (AMD EPYC).", "RPBE single point in our DFT code, with a search for lower electronic states (64 atoms): 357 s on 16 vCPUs (AMD EPYC).", "rev-vdW-DF2 single points on 3 structures in our DFT code, with a search for lower electronic states (70 atoms): 928 s on 16 vCPUs (AMD EPYC).", "RPBE single points on 3 structures in our DFT code, with a search for lower electronic states (70 atoms): 2,103 s on 16 vCPUs (Intel Xeon Platinum 8488C).", "r²SCAN+rVV10 force constants by finite differences in our DFT code, 4 runs (64 to 70 atoms): 452 to 3,885 s each on 16 vCPUs (AMD EPYC, Intel Xeon).", "r²SCAN+rVV10 force constants by finite differences in our DFT code (6 atoms): 316 s on 8 vCPUs (AMD EPYC)."]}